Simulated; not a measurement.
{"property": "core-level binding energies and their shifts (XPS)", "surface": "bare α-Al₂O₃(0001)", "species": "SiMe2Cl2 (dichlorodimethylsilane), after a reaction on the surface. It is split into C2H6ClSi (bonded to the surface's O) and Cl (bonded to the surface's Al). Within the adsorbate 1 Si–Cl bond opened. Within the slab 3 Al–O bonds formed.", "structure_from": "r²SCAN+rVV10 in our DFT code relaxed it, after a search with a learned potential. That search was for the whole adsorbate and met this product on the way, so other products may lie lower, and the barrier to it wasn't calculated. In that functional it lies at -2.11 eV from the clean slab and the free adsorbate.", "series": ["Core levels of the products of the adsorption of the methylchlorosilanes on bare α-Al₂O₃(0001), changing the number of Cl", "Core levels of the products of the adsorption of SiMe2Cl2 on bare oxides, changing the oxide", "Core levels of the products of the adsorption of SiMe2Cl2 on α-Al₂O₃(0001), changing how the surface is ended"], "slab": "The slab was cut from the bulk crystal, with 4 Al–O₃–Al layers, of which the lowest is held. Its back is bare and relaxed. Here its cell has 56 Al, 84 O, Si, 2 C, 6 H and 2 Cl in all, on 1.37 nm², which makes 0.73 of the added species per nm².", "definition": "A binding energy is the energy that takes one electron out of that atom's core shell, with the other electrons relaxed and the nuclei held, as in the main line of an X-ray photoelectron spectrum (XPS). It counts from the clean face's vacuum level, with the substrate's own lines held where they are on the clean face, as spectra are aligned in practice. A measured spectrum counts from the sample's Fermi level, and so lies several eV lower, so it's the distances between the lines here, the substrate's included, that compare with one. A shift is this line less the other, so that a positive one is a higher binding energy. Its initial-state part is the change in the depth of the shell's Kohn–Sham level without a hole, and its final-state part is the rest, which is negative where the hole is better screened. Satellites, multiplets and vibrations are left out.", "method": "Plane-wave PAW DFT in VASP 6.6.1, in r²SCAN, HSE06 and PBEsol, all on that one structure, with a cutoff of 450 eV, real-space projectors, Gaussian smearing of 0.05 eV, the Γ point, and the Coulomb kernel cut off across the vacuum. The PAW files are Al_GW, O, Si_GW, C, H and Cl_GW. Each energy is the difference of two self-consistent total energies, with and without the hole (ΔSCF). The hole is spherical and has no spin, and the rest of the core is frozen. The runs have no spin. The electron leaves the slab. Our own classical correction turns the thin slab, with a hole in every cell, into a thick solid with one hole. It treats the hole as a charge in a layered dielectric (after Komsa and Pasquarello, Phys. Rev. Lett. 110, 095505, 2013), whose permittivity is the slab's own answer to a field in r²SCAN. With a hole the bands' fillings are held, with few or no empty bands, so VASP's warnings of too few bands and of their order are expected. The energy is minimised until a step gains under 3 meV, or for at most 16 steps (twice, if those still gain over 30), in PBEsol from the ground state's orbitals, and then in each other functional from the last one's. That aims at the state which grows out of the ground state, though where the hole pulls an empty level down, electrons can drift into it. Charges are Bader's, from critic2, and count the hole's own. They're only a rough guide to a shift, since a hole makes its atom's basin swell, and the border between two atoms of one element moves easily. So a species' gain of Bader electrons overstates what the hole draws from the slab, most of all where its atom is bonded to the surface. A bond here is a distance within about 0.4 Å of the sum of two covalent radii. For H that is 0.3 Å, so a line's fragment may be named without an H that bridges to the surface.", "scale": "The calculation gives only differences, so each functional is made to match one measured line of each element, which no shift depends on: Si 2p3/2 at 107.1 eV in SiH4 gas (our estimate from the 107.3 eV that Ozaki et al., 2016 give for Si 2p, which we take for the doublet's centre); Cl 2p3/2 at 207.39 eV in HCl gas (as given by Beach, 1985); C 1s at 290.84 eV in CH4 gas (as given by Wang and Chong, 2025); O 1s at 539.9 eV in H2O gas (as given by Ozaki et al., 2016); Al 2p3/2 at 72.7 eV from the Fermi level in aluminium (as given by Preobrajenski et al., 2021), with HSE06 made to match r²SCAN on AlCl3 gas instead. ", "known_errors": "Our lab check was on OH, water and small molecules on oxides, half of them on TiO₂. r²SCAN missed 14 measured shifts between two lines of one element in one sample by 0.30 eV on average, or 11% of their mean size (HSE06 by 0.31 eV and PBEsol by 0.29 eV), and by 1.1 at most, and had the right sign in 14 of the 14 of 0.2 eV or more. It missed 4 distances between lines of unlike elements by 0.34 eV on average, or 0.16% (HSE06 by 0.26 eV and PBEsol by 0.53 eV), and by 0.5 at most. That met our own marks. It had no case like this one, with such a species on this sort of substrate, so these values' errors may be larger. The scale of Al is set in a metallic crystal, and carries over to other materials less well. On such scales r²SCAN's binding energies of gases were off from measurements by -0.1 to +0.1 eV for Sn, -1.2 to -0.3 eV for Ti, -1.1 to -0.3 eV for Cr, +0.3 to +0.4 eV for Fe and +0.2 to +0.9 eV for Co (at most 0.3%), and no other element was tested. A distance between such a line and another element's has that error too, and shifts between like compounds should be surer. On the molecules by which we chose the PAW files, r²SCAN's shifts differed on average from those of all-electron PySCF, whose whole core relaxes, by 0.18 eV for Si (7%; 6 molecules; 0.11 eV in the final-state part alone), 0.09 eV for Cl (3%; 7 molecules; 0.03 eV in the final-state part alone), 0.05 eV for C (1%; 10 molecules; 0.03 eV in the final-state part alone), 0.03 eV for O (2%; 8 molecules; 0.05 eV in the final-state part alone) and 0.15 eV for Al (6%; 6 molecules; 0.09 eV in the final-state part alone). In tests on a few insulators and semiconductors, a line moved by 0.03 eV on average and 0.16 at most with the holes twice as far apart, at the same coverage (21 holes, in PBEsol); by 0.03 eV on average and 0.10 at most with a thicker slab (9 holes, in PBEsol); by 0.01 eV on average and 0.08 at most with a finer k-mesh (15 holes, in PBEsol); by 0.03 eV on average and 0.13 at most with a cutoff of 600 eV and exact projectors (9 holes, in r²SCAN). Between our thin slabs of one compound, the distance of the substrate's own lines from each other varies by up to about 0.4 eV (0.7 in SrTiO₃). No shift of a surface species from a free molecule was checked against measurements, and such a one also has the error of the face's vacuum level. The lines are for this coverage, and include the field of the species in the other cells. In three PBEsol tests outside metals, a quarter of the coverage moved a line by 0.14 to 0.37 eV, or 14 to 27% of the species' change to the vacuum level. A line also depends on its structure: bonds 0.02 Å shorter moved one molecule's Hf 4f by 0.22 eV.", "substrate": {"about": "Its own lines are of a hole on one atom near the clean slab's middle, which is only 3 Å under its outermost atoms, moved by their initial-state shifts to the mean of that element's atoms there.", "binding_energy_eV": {"Al 2p3/2": {"r²SCAN": 78.69, "HSE06": 78.57, "PBEsol": 78.47}, "O 1s": {"r²SCAN": 535.34, "HSE06": 535.24, "PBEsol": 535.46}}, "electronic_permittivity_in_the_slab's_middle_in_r²SCAN": 3.2, "change_of_the_vacuum_level_from_the_clean_face's_in_r²SCAN_eV": 0.66}, "lines": [{"line": "Si 2p3/2", "atom": "Si1", "which_is": "Si in C2H6ClSi, bonded to 2 C and Cl, and to O of the surface", "atoms_like_it_with_itself": 1, "bond_lengths_ang": {"C": [1.83, 1.88], "Cl": [2.09], "surface O": [1.69]}, "height_over_the_clean_face's_outermost_heavy_atom_ang": 1.8, "binding_energy_eV": {"r²SCAN": 106.85, "HSE06": 106.86, "PBEsol": 106.77}, "shifts": [{"from": "free SiMe2Cl2's Si bonded to 2 C and 2 Cl", "eV": {"r²SCAN": -1.21, "HSE06": -1.25, "PBEsol": -1.21}, "initial-state_part_in_r²SCAN_eV": -0.35, "final-state_part_in_r²SCAN_eV": -0.86}], "in_r²SCAN": {"bader_charge_without_and_with_the_hole_e": [2.9, 2.24], "species'_gain_of_bader_electrons_with_the_hole": 0.26, "correction_for_the_hole's_images_already_included_eV": 2.47}}, {"line": "Cl 2p3/2", "atom": "Cl2", "which_is": "Cl, bonded to Al of the surface", "atoms_like_it_with_itself": 1, "bond_lengths_ang": {"surface Al": [2.15]}, "height_over_the_clean_face's_outermost_heavy_atom_ang": 2.6, "binding_energy_eV": {"r²SCAN": 203.04, "HSE06": 203.0, "PBEsol": 203.12}, "shifts": [{"from": "free SiMe2Cl2's Cl bonded to Si", "eV": {"r²SCAN": -2.78, "HSE06": -2.81, "PBEsol": -2.69}, "initial-state_part_in_r²SCAN_eV": -2.0, "final-state_part_in_r²SCAN_eV": -0.78}], "in_r²SCAN": {"bader_charge_without_and_with_the_hole_e": [-0.84, 0.02], "species'_gain_of_bader_electrons_with_the_hole": 0.13, "correction_for_the_hole's_images_already_included_eV": 2.51}}, {"line": "C 1s", "atom": "C3", "which_is": "C in C2H6ClSi, bonded to 3 H and Si", "atoms_like_it_with_itself": 1, "bond_lengths_ang": {"H": [1.09, 1.09, 1.09], "Si": [1.83]}, "height_over_the_clean_face's_outermost_heavy_atom_ang": 2.6, "binding_energy_eV": {"r²SCAN": 288.58, "HSE06": 288.58, "PBEsol": 288.66}, "shifts": [{"from": "free SiMe2Cl2's C bonded to 3 H and Si", "eV": {"r²SCAN": -1.94, "HSE06": -1.97, "PBEsol": -1.91}, "initial-state_part_in_r²SCAN_eV": -0.99, "final-state_part_in_r²SCAN_eV": -0.95}], "in_r²SCAN": {"bader_charge_without_and_with_the_hole_e": [-0.83, -1.47], "species'_gain_of_bader_electrons_with_the_hole": 0.1, "correction_for_the_hole's_images_already_included_eV": 2.52}}, {"line": "C 1s", "atom": "C4", "which_is": "C in C2H6ClSi, bonded to 3 H and Si", "atoms_like_it_with_itself": 1, "bond_lengths_ang": {"H": [1.09, 1.09, 1.11], "Si": [1.88]}, "height_over_the_clean_face's_outermost_heavy_atom_ang": 2.4, "binding_energy_eV": {"r²SCAN": 289.54, "HSE06": 289.56, "PBEsol": 289.57}, "shifts": [{"from": "free SiMe2Cl2's C bonded to 3 H and Si", "eV": {"r²SCAN": -0.99, "HSE06": -1.0, "PBEsol": -1.0}, "initial-state_part_in_r²SCAN_eV": 0.13, "final-state_part_in_r²SCAN_eV": -1.12}], "in_r²SCAN": {"bader_charge_without_and_with_the_hole_e": [-0.8, -1.44], "species'_gain_of_bader_electrons_with_the_hole": 0.12, "correction_for_the_hole's_images_already_included_eV": 2.5}}, {"line": "Cl 2p3/2", "atom": "Cl5", "which_is": "Cl in C2H6ClSi, bonded to Si", "atoms_like_it_with_itself": 1, "bond_lengths_ang": {"Si": [2.09]}, "height_over_the_clean_face's_outermost_heavy_atom_ang": 2.6, "binding_energy_eV": {"r²SCAN": 204.29, "HSE06": 204.25, "PBEsol": 204.3}, "shifts": [{"from": "free SiMe2Cl2's Cl bonded to Si", "eV": {"r²SCAN": -1.53, "HSE06": -1.56, "PBEsol": -1.51}, "initial-state_part_in_r²SCAN_eV": -0.57, "final-state_part_in_r²SCAN_eV": -0.96}], "in_r²SCAN": {"bader_charge_without_and_with_the_hole_e": [-0.77, 0.01], "species'_gain_of_bader_electrons_with_the_hole": 0.11, "correction_for_the_hole's_images_already_included_eV": 2.52}}, {"line": "O 1s", "atom": "O6", "which_is": "surface O bonded to 2 Al, and to Si of the species", "atoms_like_it_with_itself": 1, "bond_lengths_ang": {"Al": [1.85, 1.93], "species Si": [1.69]}, "height_over_the_clean_face's_outermost_heavy_atom_ang": 0.1, "binding_energy_eV": {"r²SCAN": 536.99, "HSE06": 536.89, "PBEsol": 537.03}, "shifts": [{"from": "the substrate's own line", "eV": {"r²SCAN": 1.65, "HSE06": 1.66, "PBEsol": 1.57}, "initial-state_part_in_r²SCAN_eV": 1.5, "final-state_part_in_r²SCAN_eV": 0.15}], "in_r²SCAN": {"bader_charge_without_and_with_the_hole_e": [-1.68, -0.98], "correction_for_the_hole's_images_already_included_eV": 2.28}}, {"line": "Al 2p3/2", "atom": "Al7", "which_is": "surface Al bonded to 3 O, and to Cl of the species", "atoms_like_it_with_itself": 1, "bond_lengths_ang": {"O": [1.75, 1.75, 1.77], "species Cl": [2.15]}, "height_over_the_clean_face's_outermost_heavy_atom_ang": 0.5, "binding_energy_eV": {"r²SCAN": 77.92, "HSE06": 77.84, "PBEsol": 77.82}, "shifts": [{"from": "the substrate's own line", "eV": {"r²SCAN": -0.78, "HSE06": -0.74, "PBEsol": -0.65}, "initial-state_part_in_r²SCAN_eV": -1.08, "final-state_part_in_r²SCAN_eV": 0.3}], "in_r²SCAN": {"bader_charge_without_and_with_the_hole_e": [2.47, 2.9], "correction_for_the_hole's_images_already_included_eV": 2.3}}, {"line": "O 1s", "atom": "O8", "which_is": "surface O bonded to 5 Al", "atoms_like_it_with_itself": 3, "bond_lengths_ang": {"Al": [1.88, 1.88, 2.02, 2.11, 2.23]}, "height_over_the_clean_face's_outermost_heavy_atom_ang": -2.1, "binding_energy_eV": {"r²SCAN": 535.88, "HSE06": 535.78, "PBEsol": 535.98}, "shifts": [{"from": "the substrate's own line", "eV": {"r²SCAN": 0.54, "HSE06": 0.54, "PBEsol": 0.52}, "initial-state_part_in_r²SCAN_eV": 0.6, "final-state_part_in_r²SCAN_eV": -0.06}], "in_r²SCAN": {"bader_charge_without_and_with_the_hole_e": [-1.7, -0.99], "range_of_the_like_atoms'_initial-state_shifts_from_this_one_eV": [-0.22, 0.06], "correction_for_the_hole's_images_already_included_eV": 2.11}}, {"line": "Al 2p3/2", "atom": "Al9", "which_is": "surface Al bonded to 6 O", "atoms_like_it_with_itself": 1, "bond_lengths_ang": {"O": [1.73, 1.73, 1.85, 2.1, 2.11, 2.14]}, "height_over_the_clean_face's_outermost_heavy_atom_ang": -0.7, "binding_energy_eV": {"r²SCAN": 78.75, "HSE06": 78.65, "PBEsol": 78.54}, "shifts": [{"from": "the substrate's own line", "eV": {"r²SCAN": 0.05, "HSE06": 0.07, "PBEsol": 0.06}, "initial-state_part_in_r²SCAN_eV": -0.05, "final-state_part_in_r²SCAN_eV": 0.1}], "in_r²SCAN": {"bader_charge_without_and_with_the_hole_e": [2.49, 2.92], "correction_for_the_hole's_images_already_included_eV": 2.17}}], "agreement_of_the_functionals": {"shifts_whose_sign_they_agree_on": 8, "shifts_whose_sign_they_disagree_on": 0, "other_shifts_within_0.1_eV_of_zero_in_one_or_more": 1, "their_mean_span": "0.06 eV, or 5% of the shifts' mean size"}, "clean_face's_top_atoms'_binding_energies_in_r²SCAN_eV": ["Al bonded to 3 O, 0.0 Å deep: 79.04", "O bonded to 3 Al, 0.1 Å deep: 535.48", "Al bonded to 6 O, 1.0 Å deep: 78.19", "Al bonded to 6 O, 1.3 Å deep: 78.65"], "structure": {"about": "In Å, with z along the outward normal. The atoms with lines are numbered, and the rest of the species and the slab's nearest atoms follow.", "cell_ang": [[12.576, 0.0, 0.0], [-6.288, 10.891, 0.0], [0.0, 0.0, 21.0]], "atoms": ["Si1 0.00 0.00 0.00", "Cl2 -0.71 -4.09 0.81", "C3 -1.59 -0.51 0.75", "C4 1.45 -1.02 0.61", "Cl5 0.45 1.86 0.83", "O6 -0.13 0.10 -1.68", "Al7 -0.77 -4.12 -1.33", "O8 -1.40 -0.93 -3.95", "Al9 -1.72 0.57 -2.51", "H 2.45 -0.57 0.39", "H 1.43 -0.93 1.70", "H 1.40 -2.08 0.37", "H -1.47 -0.53 1.84", "H -1.88 -1.50 0.41", "H -2.38 0.20 0.50", "O -1.96 2.20 -1.97", "O -2.96 -0.51 -1.99", "O 0.74 -4.68 -2.01", "O -2.03 -5.14 -2.00", "O -1.00 -2.49 -1.99", "Al -1.68 0.54 -5.08", "Al 0.15 -1.66 -3.18", "Al 1.06 1.10 -2.82", "Al -2.56 -2.07 -2.75", "O -0.47 1.46 -3.95", "Al 2.81 -1.02 -1.66", "O -3.11 1.12 -4.04", "Al -2.63 -2.10 -5.40", "O 1.52 -2.05 -2.03", "O 2.53 0.64 -1.94", "O -3.97 -1.58 -4.11", "O 0.65 2.64 -2.02", "O -2.29 -3.45 -4.12", "O 1.27 -0.38 -4.07", "O -2.78 -0.45 -6.28", "Al -3.49 2.65 -2.76", "O -0.27 0.07 -6.28", "Al -4.39 -0.01 -3.06", "Al -0.80 3.19 -3.04"]}, "run_times": ["the ground state of a slab in VASP, in PBEsol and then r²SCAN and then HSE06, with its answer to a field (151 atoms): 1,997 s on 16 vCPUs (AMD EPYC).", "a core hole of a slab in VASP, in PBEsol and then r²SCAN and then HSE06, 9 runs (151 atoms): 658 to 1,382 s each on 16 vCPUs (AMD EPYC, Intel Xeon)."]}